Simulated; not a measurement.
{"formula": "Ca2YPtO6", "space_group": "P2_1/c", "property": "dielectric response", "method": {"name": "PBEsol+U (U = 2.5 eV on Pt) perturbation theory, at 0 K", "program": "dft", "known_error": "In our tests of PBEsol on magnetic insulators, nearly all with a U, the electronic permittivity was typically 17% above the measured one (17 crystals, whose mean errors ran from 5 to 40%), and the static one typically 15% off, mostly too high, and at worst by about 43% (19, many measured at room temperature), but no tested crystal had a moment on a 4d or 5d metal."}, "notes": ["HSE06, or a U, can also open a gap in a crystal that is really a metal, and an insulator's response then doesn't apply to it.", "The remaining notes are on the crystal's structure and ground state.", "Without a U, r²SCAN can turn an insulating oxide or halide with moments into a metal.", "The magnetic orders were compared without spin–orbit coupling, which is strong on Pt, and can change which is lowest.", "r²SCAN can give a metal moments that are too large, or that the real one lacks, and can choose the wrong order."], "caution": "Some of these results are doubtful; see the notes after them.", "structure": {"cell": {"a": 5.567, "b": 5.779, "c": 9.673, "beta": 124.43}, "sites": [["Ca", "4e", 0.2682, 0.0579, 0.75], ["Y", "2a", 0, 0, 0], ["Pt", "2d", 0.5, 0, 0.5], ["O", "4e", 0.1556, 0.0437, 0.267], ["O", "4e", 0.2708, 0.6891, 0.0574], ["O", "4e", 0.382, 0.2156, 0.0616]], "relaxed_in": "r²SCAN", "starting_structure": "a calculated one from the Alexandria database"}, "values": {"static_permittivity": null, "electronic_permittivity": null, "ionic_permittivity": null, "refractive_index": null, "principal_refractive_indices": null, "birefringence": null, "reflectance_below_the_gap": null, "electronic_polarisability_Å3_per_formula_unit": null, "static_permittivity_tensor": null, "electronic_permittivity_tensor": null, "born_charges_e": null, "infrared_active_frequencies_cm-1": null, "permittivity_that_each_adds": null, "other_optical_frequencies_cm-1": null, "highest_polar_longitudinal_frequency_cm-1": null}, "ground_state": {"method": "r²SCAN", "program": "dft", "energy_above_hull_meV_per_atom": 54, "magnetic_order": "ferromagnetic"}, "notes_on_the_results": {"notes": ["No permittivity is given. In r²SCAN the gap is under 0.3 eV, so the crystal was relaxed again in PBEsol+U, with a U of 2.5 eV on Pt. These results are for that crystal, and the structure that is given is the one from which it began. The new cell is 1.3% smaller. In PBEsol+U the crystal has no gap, so it screens a steady field completely.", "The crystal has no gap in r²SCAN, and a separate run found one of 0.66 eV in HSE06. That gap is without spin–orbit coupling, which could narrow or close it.", "The remaining notes are on the crystal's structure and ground state.", "Spin–orbit coupling takes the ground state's largest spin moment from 0.33 to 0.14 μB."]}, "run_times": {"this_property": ["PBEsol+U single point, 10 runs (20 atoms, spin-polarised): from 13 s (24 k-points, light settings) to 29 s (36 k-points) on 4 vCPUs (Intel Xeon), summing to 3.2 min.", "PBEsol+U single point (20 atoms, 350 k-points, spin-polarised): 19 s on 16 vCPUs (AMD EPYC).", "PBEsol+U search for the lowest filling of the orbitals, 2 runs (20 atoms, 12 k-points, spin-polarised, light settings): 12 to 74 s each on 4 vCPUs (Intel Xeon).", "PBEsol+U relaxation (20 atoms, 150 k-points, spin-polarised, 6 steps): 29 s on 16 vCPUs (Intel Xeon).", "PBEsol+U single point with band energies, 2 runs (20 atoms, 350 k-points, spin-polarised): 43 s (bands at 26 k-points) and 51 s (bands at 261 k-points) on 16 vCPUs (Intel Xeon).", "Together these used 56 vCPU-minutes."]}}